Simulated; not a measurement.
{"series": "Core levels of Ru(0001)", "what_changes": "how the surface is ended", "about": "These values are gathered from the members' own records, and the series may have further members that aren't given here. A pair of members is compared in the methods that have both. The methods disagree on it if two put it in opposite orders, each by more than any stated margin, and it's otherwise too close to tell if one is within that margin. Signs are counted likewise. A percentage is null where the mean size is within the margin. Agreement between methods doesn't show that they're right.", "quantities": [{"quantity": "shift from the substrate's own line, of a top atom of the substrate's cation, metal or semiconductor, in eV", "methods_and_checks": ["Plane-wave PAW DFT in VASP 6.6.1, as the difference of total energies with and without a core hole, corrected on a surface for the hole's periodic images. Each functional takes the same structure, which r²SCAN+rVV10 in our DFT code relaxed, mostly from a learned potential's proposal. Each element's binding energies are tied to one measured line, so the functionals' agreement on their size shows little, and it's their changes between members that test them. The runs have a frozen core, and on our test molecules r²SCAN's 2p shifts of Al, Si, P and S were on average 6 to 7% larger than all-electron PySCF's, by up to 0.6 eV, and some metals' were off by as large a share or more. A small shift whose initial- and final-state parts nearly cancel can be off by a larger one. A member with unlike atoms of an element gives the sort that its note names. Unless the quantity names an element, that atom can be of another element from one member to the next, as the one that binds comes first. Outside metals each face has its own zero, its vacuum level, so a change of binding energy between faces includes that of their potentials, and spectra wouldn't show it as it stands. Members can differ in their site and coverage, and their own records have the known errors."], "members": [{"member": "bare Ru(0001)", "note": "3d5/2 of Ru bonded to 9 Ru", "r²SCAN": -0.34, "RPBE": -0.35, "PBEsol": -0.33}, {"member": "Ru(0001), with a full layer of H in fcc hollows", "note": "3d5/2 of Ru bonded to 3 H and 9 Ru", "r²SCAN": -0.22, "RPBE": -0.21, "PBEsol": -0.23}, {"member": "Ru(0001), with a quarter layer of O in hcp hollows (2×2)", "note": "3d5/2 of Ru bonded to O and 9 Ru", "r²SCAN": 0.1, "RPBE": 0.08, "PBEsol": 0.08}], "agreement": {"margin": 0.1, "all methods": {"on_each_member's_sign": {"agree": 2, "disagree": 0, "too_close_to_tell": 1}, "on_each_pair's_order": {"agree": 2, "disagree": 0, "too_close_to_tell": 1}}, "RPBE against r²SCAN": {"on_each_member's_sign": {"agree": 2, "disagree": 0, "too_close_to_tell": 1}, "on_each_pair's_order": {"agree": 3, "disagree": 0}, "mean_difference": -0.00667, "mean_absolute_difference_as_percent_of_the_mean_size": 6.1, "mean_absolute_difference_in_changes_between_members_as_percent_of_their_mean_size": 6.8}, "PBEsol against r²SCAN": {"on_each_member's_sign": {"agree": 2, "disagree": 0, "too_close_to_tell": 1}, "on_each_pair's_order": {"agree": 2, "disagree": 0, "too_close_to_tell": 1}, "mean_difference": -0.00667, "mean_absolute_difference_as_percent_of_the_mean_size": 6.1, "mean_absolute_difference_in_changes_between_members_as_percent_of_their_mean_size": 6.8}}}]}